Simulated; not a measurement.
{"film": "RhSi", "face": "MnP-type RhSi(011)", "precursor": "Rh(C2H4)2Cp", "co_reactants": ["SiH3Cl"], "abbreviations": {"CpH": "cyclopentadiene, C5H6", "Cp": "cyclopentadienyl, C5H5"}, "about": "A calculated cycle of thermal atomic layer deposition (ALD), in growth on one face of the film itself, so it says nothing of nucleation on another material. Its values are calculated, and use a measurement only where they say so. The precursor and the process may never have been tried, and volatility wasn't calculated. * marks an adsorbed species, (g) a gas and (s) a solid. Formulas show which atoms are joined, and no multiple bonds.", "caveat": "In rev-vdW-DF2's tests of this slab with Cl, CO and an adatom, a finer k-mesh than the energies' moved an energy of adsorption by up to 0.02 eV (1.2%), and more held layers by 0.05 eV (3.8%), where the percentages are of those energies' mean size. The film is taken to be this form of the crystal, though it may grow in another, or be amorphous.", "series": ["Thermal ALD on MnP-type RhSi(011) with SiH3Cl, in which the metal's precursor changes", "Thermal ALD on MnP-type RhSi(011) from Rh(C2H4)2Cp, in which the co-reactant changes", "Thermal ALD from Rh(C2H4)2Cp and SiH3Cl, in which the film or its face changes"], "conditions": "Rh(C2H4)2Cp at 10 Pa for 2 s, then SiH3Cl at 100 Pa for 10 s, each followed by 5 s in vacuum.", "method": {"slab": "The slab was cut from the crystal at rev-vdW-DF2's lattice (a = 5.570, b = 3.107, c = 6.393 Å), and is 7.0 Å thick, with its lowest 50% of atoms held and Si outermost. In rev-vdW-DF2 it had the lowest surface energy of 38 endings of 9 low-index faces that aren't polar, each in its smallest cell, at chemical potentials midway between those of the film's equilibria with its two neighbouring solids.", "dft": "Plane-wave PAW DFT in our DFT code. Each adsorbed fragment and each step was calculated alone on a slab about 11 to 14 Å wide. Learned potentials proposed poses and paths, and rev-vdW-DF2 gave the structures and the adsorbates' harmonic vibrations. r²SCAN+rVV10, optB88-vdW and RPBE are single points on those. optB88-vdW is close kin to rev-vdW-DF2, so their agreement shows little. RPBE has no dispersion, and can leave a molecule unbound on those structures, which acts as a false barrier to its landing, so its kinetics means little for bulky precursors.", "network": "The steps were listed by rule: the loss of each ligand, the scissions of small fragments, chosen transfers of H and of ligands, and the ways to volatile products. A step outside that list may be faster. A metal complex or silane that any of our cycles doses is taken only in the pose in which it lands, even where a step makes it on the face. Some have a form that is lower by 0.2 to about 2 eV, so such a step can be far too slow. A larger ligand breaks down only by the one or two routes that a rough search with the learned potential PET-MAD found easiest, and takes H in one order. That choice matters: for one Ru precursor, adding other cycles' carbon fragments cut the growth 7 to 600 times, and the precursor's own deposition thousands of times.", "rates": "Harmonic transition-state theory, on the adsorbates' own modes less a saddle's lowest, with those under 50 cm⁻¹ raised to that, and ideal gases with their full entropy. There's no tunnelling, and equivalent paths count once. Diffusion and a molecule's landing in its adsorbed state are assumed to have no barrier. An atom joins or leaves a solid, with no barrier, as a bare adatom. On a flat face a lone one usually lies well above the solid, so the last ligand may leave more easily at a real step or island. A metal atom can also do so with one of the face's O, as at a kink, and in a further run with one halogen. Either can give etching, which may or may not be real. Where DFT's layers of a compound film's own elements, or of Al or Zn, gather into islands, atoms also pass straight between those and the solids, which can speed etching as well as growth, though a step's values are a lone adatom's. Other atoms first have to leave theirs.", "simulation": "Our own mean-field rate equations, with 15 sites a nm² and nothing fitted to measurements, ran from the clean face for up to 100 cycles. Residues can go on building up for thousands, so even a growth that isn't marked as still changing may later fall, or stop. By-products never return, one with a metal, Si or B but no C or H leaves no faster than its vapour pressure in that functional allows (where it isn't also a reactant, and the calculated solids and 100 Pa of O2 can make it up; RPBE's is often many powers of ten above the others', and can give false etching), and the face keeps its structure. In a cycle, residues stay on top and block the face, and a solid that their chemical potentials favour is only noted. The precursor was also run by itself, on the steps that all its cycles on this face share, and once more with its metal's carbides, nitrides, oxides and phosphides free to grow and one atomic layer of the film within reach. Any carbon of its own can also become graphite, with no barrier, in a third such run, and in no other. In those three its own O, and its N except on a nitride, are crowded as its other fragments are. No other solid has a surface of its own, so the model can miss the growth of an oxide that ends a real window. The cycles ended sooner only where they repeated exactly, or were very slow to integrate. Any others are marked as still changing if their deposit varied by over 5% plus 0.005 atoms a nm² in the last 30, unless they swing. A swing's mean can depend on the time steps. The metal and each calculated compound of the film's two elements can grow, with no barrier to nucleation or to mixing, though a bare metal atom reaches a compound only through its pure solid, and one atomic layer of the earlier film can react in each cycle, or in the whole of a reactant's run by itself. Many windows rest on that depth. Si or B that nothing takes up stays adsorbed, so its dose limits itself by assumption. Bare foreign adatoms that are under 1e-20 a site name no solid, unless the face also holds islands of them, or bare carbon chains. A gas whose solids weren't calculated is assumed to have another halide's vapour pressure: RhCl3 takes RhI3's. In rev-vdW-DF2 at 300 °C, 37 pairs of one metal's like chlorides, bromides and iodides, of which at least one was under 100 Pa, differed by a mean 0.8 powers of ten (6% of the free energy of vaporisation), and Mo's and Rh's fluorides by up to 4.", "crowding": "A fragment's binding weakens as in DFT's layers of it, or of one with the same two or more atoms other than H, and steeply beyond the densest, which a small cell can make too sharp for a large ligand. Any other, and NH3, is raised by the layer's spreading pressure times its van der Waals footprint, and if it's volatile by at most its binding. Any attraction in DFT's layers is left out, unless single atoms gather into islands. A gas with a calculated vapour pressure counts as volatile above 1e-4 Pa, a sharp switch that can itself start or stop the growth. Only this cycle's own layers lend their curves, so another cycle on this face may crowd the same fragment differently. A molecule that may lie on top of the layer takes almost no room, so one that evaporates slowly can pile up past a layer. A metal complex's saddle is raised as its reactants are, and any other by the mean of its two sides. There are no hydrogen bonds between unlike species, so NH3 and H2O are hindered too much. In 5678 of our rev-vdW-DF2 calculations of a fragment or a saddle in a layer of another, made after this rule was chosen, the mean rise was 0.52 eV, and 0.80 eV by this rule, whose mean error was 0.50 eV (77% of the rises' mean size). 40% of those layers were of O, CO, Cl or F, and 75% on pure metals. A full layer can jam, since a step's products need their whole size in it, which can give a false lack of growth. Growth can be very sensitive to those sizes: making one residue 7% smaller cut one cycle's a hundredfold, and giving fragments that differ only in H their own sizes, in place of one, moved some onsets by over 200 K, in several functionals alike. The model also assumes that H crowds only H, that bare metal atoms crowd only each other, that a co-reactant's own O, N, halogen, Si, B, Al or Zn species crowd only each other (but for O beside a halide or oxide precursor), and that all the rest crowd each other. In DFT's layers those groups do crowd each other. The assumption stands in for a real layer's defects and for reactions on top of it, so the groups' amounts can add up to more than a real face holds. One further run has a single group. Where a layer was calculated in two cells, and its lone fragment binds more strongly in the wider one than in the narrower, that gain is left out, as is any smaller repulsion."}, "checks_against_measurements": ["This model missed our pass mark against published processes (70% of each outcome right, and temperatures within 50 K, better than guessing their median and 75% in order). So did an earlier version, whose cases guided its changes. It ran at its own doses, on flat faces, and is fitted to no case, but wasn't built blind to any. Growth counted, self-limited or not, at any temperature that the paper tried, unless one foreign solid stayed favoured. The figures are rev-vdW-DF2's. Its new cases are too few for a pass. Of 6 processes that grew the metal, it grew it in 3, but all of those are just old cases with one more dose. In 6 that grew an oxide or a nitride, it grew no metal, but nothing else either. For 7 precursors, its temperatures of decomposition were a mean 219 K from the published ones (42% of the absolute temperature; +162 K with its sign), or 120 K (23%; +40 K) if their carbon can become graphite, against 85 K for guessing their median. Many of the published ones are only upper bounds, and one is disputed. On the old cases, which are no test of the changes, it grew the metal in 19 of the 24 that did (RPBE in 4, and rev-vdW-DF2 in 2 if every adsorbate crowds every other), and wrongly in 3 of the 11 that didn't. It was off by 78 K (16%; +58 K) in 18 lowest reported temperatures of growth, against 47 K for guessing, and by 267 K (50%; +255 K) in 8 of decomposition, or 126 K (24%; +37 K) with graphite, against 86 K. Temperatures outside 50 to 650 °C count as those ends, and without graphite 9 of the 15 precursors didn't decompose below 650 °C. Most of the processes that grew the metal burn the ligands of Ru, Rh or Ir, and none confirms the model's growth from a chloride, or of a silicide or an aluminide.", "Against the tabulated enthalpies of 26 whole reactions of 12 precursors (halides, carbonyls and RuO₄), for each molecule of precursor, the mean absolute error was 1.57 eV (47% of the mean size) in rev-vdW-DF2, 1.59 (47%) in r²SCAN+rVV10, 1.94 (57%) in optB88-vdW and 1.76 (52%) in RPBE. Every one was too far uphill in every method, so the methods' spread doesn't show this error. VASP repeated three of them in all but RPBE, and was a further 0.05 to 0.36 eV uphill (2% to 13% of the error). In rev-vdW-DF2, 93 differences between them of over 0.3 eV (5.1 on average) were 15% off, and 95% had the right sign. So rev-vdW-DF2 missed our pass mark (0.5 eV and 15%). For 3 that burn two precursors' ligands, the mean absolute error was 5.53 eV (8.9% of the mean size) in rev-vdW-DF2, 4.46 (7.1%) in r²SCAN+rVV10, 5.67 (9.1%) in optB88-vdW and 4.88 (7.8%) in RPBE. So rev-vdW-DF2 missed our pass mark (the same).", "Against 15 barriers of small molecules on Ru, Rh, Ir and NiAl, derived from measurements (three are those of functionals that match molecular beams, one of them RPBE), the mean absolute error was 0.41 eV (46% of the mean size) in rev-vdW-DF2, 0.50 (55%) in r²SCAN+rVV10, 0.35 (39%) in optB88-vdW and 0.16 (18%) in RPBE. On average rev-vdW-DF2 put the 7 from the gas 0.56 eV (77%) too low, the 5 splittings on the surface 0.29 eV (31%) too low and the 3 recombinations 0.28 eV (22%) too high. In rev-vdW-DF2, 29 differences between them of over 0.2 eV (0.87 on average) were 58% off, and 86% had the right sign. So rev-vdW-DF2 missed our pass mark (0.2 eV and 25%, with differences under 50% off and 85% right in sign). RPBE met it. Trends between faces are barely tested. No measured case had a halogen, a precursor or a large ligand, or was on Mo or a silicide.", "Against 9 binding energies of H, O and small molecules on Ru, Rh and Ir, derived from measurements, the mean absolute error was 0.33 eV (29% of the mean size) in rev-vdW-DF2, 0.49 (43%) in r²SCAN+rVV10, 0.33 (29%) in optB88-vdW and 0.29 (25%) in RPBE. In rev-vdW-DF2, all of them were too strong. RPBE's error is mostly that of NH₃ and two alkanes, which it binds too weakly or not at all. In rev-vdW-DF2, 7 differences between them of over 0.2 eV (0.61 on average) were 25% off, and 100% had the right sign. So rev-vdW-DF2 missed our pass mark (0.2 eV and 25%, with differences under 50% off and 85% right in sign). Trends between faces are barely tested. No measured case had a halogen, a precursor or a large ligand, or was on Mo or a compound."], "this_network": {"fragments": 69, "steps": {"with a saddle": 89, "with no saddle on their lowest proposed path": 2, "with an estimated top": 4, "dropped, since a fragment of theirs falls apart by itself": 1}, "layers": 15}, "how_steps_are_given": "Each functional's list is the reaction energy and the barrier (electronic, in eV), and log10 of the rate constant per second at 200, 300 and 400 °C. All are for the bare face, and count from reactants that lie apart, so crowding changes them. A rate is the constant times each reactant's coverage, and a landing's is for one site at its dose's pressure. The bonds and the prefactor are rev-vdW-DF2's, and the prefactor goes with the electronic barrier at 300 °C. The lists of fastest steps rank only scissions, chosen transfers and desorption, and not additions or most other reverse steps, which may be faster.", "cycle": {"simulation": "rev-vdW-DF2's at 350 °C", "outcome": "self-limited growth, with solid C favoured", "its last cycle's balance for each Rh atom, to two figures, without traces but with side reactions, which an endless supply of gas can make huge": "Rh(C2H4)2Cp(g) + 2.7 SiH3Cl(g) → 0.33 Rh3Si4(s) + CpH(g) + 1.3 SiCl2(g) + 2 C2H4(g) + 3.5 H2(g)", "route": "One closed route along that cycle's net flows, for one unit of Rh3Si4. Others run beside it, so its net reaction needn't be the balance.", "net": {"reaction": "3 Rh(C2H4)2Cp(g) + 8 SiH3Cl(g) → Rh3Si4(s) + 3 CpH(g) + 4 SiCl2(g) + 6 C2H4(g) + 21/2 H2(g)", "electronic energy, and free energy at 200, 300 and 400 °C with each gas at 1 bar, in eV": {"rev-vdW-DF2": [0.54, -7.99, -9.62, -11.25], "r²SCAN+rVV10": [2.21, -6.32, -7.95, -9.58], "optB88-vdW": [1.0, -7.53, -9.17, -10.79], "RPBE": [0.29, -8.24, -9.87, -11.5]}, "agreement": "The functionals agree on the sign at 300 °C, where they differ by up to 1.92 eV, or 21% of its mean size.", "by_other_methods": {"about": "Enthalpy at 298 K, partly from measurement. The gases and the solid's free atoms are in each method, in Gaussians, with rev-vdW-DF2's vibrations. The atoms condense by their elements' measured enthalpies of sublimation (CRC Handbook, 2000), and a compound forms from its elements in rev-vdW-DF2. It has no spin–orbit coupling, whose lowering of a heavy atom would put deposition further downhill. No rate or simulation uses it. Against the tabulated enthalpies of 12 reductions of gaseous halides and oxides by H₂, the mean absolute error was 0.46 eV (20% of the mean size) in ωB97M-V, 0.55 (23%) in ωB97M(2) and 0.35 (15%) in CCSD(T). So ωB97M-V missed our pass mark (0.5 eV and 15%). On the 26 reactions by which the slabs' methods were checked, the mean absolute error was 0.72 eV (21% of the mean size) in ωB97M-V, 0.85 (25%) in ωB97M(2) and 0.32 (9.4%) in CCSD(T). On the 3 that burn ligands, the mean absolute error was 1.68 eV (2.7% of the mean size) in ωB97M-V, 1.68 (2.7%) in ωB97M(2) and 0.32 (2.1%) in CCSD(T) (on the 1 that gave a value). No scored case had Rh or Ir.", "enthalpy_at_25_°C_eV": {"CCSD(T)": 0.47, "ωB97M-V": -0.76, "ωB97M(2)": 1.59}}}, "doses": [{"dose": "Rh(C2H4)2Cp", "sum": "3 Rh(C2H4)2Cp(g) + 3 Si* → 3 RhSi(s) + 3/2 CpH(g) + 3/2 cyclo[CCHCHCHCH]* + 6 C2H4(g)", "steps": [{"step": "Rh(C2H4)2Cp(g) → Rh(C2H4)2(Cp)*", "times": "3", "rev-vdW-DF2": [-0.96, 0.0, 3.7, 3.7, 3.7], "r²SCAN+rVV10": [-1.12, 0.0, 3.7, 3.7, 3.7], "optB88-vdW": [-1.07, 0.0, 3.7, 3.7, 3.7], "RPBE": [0.36, 0.36, -6.0, -5.1, -4.4]}, {"step": "Rh(C2H4)2(Cp)* → Rh(C2H4)(Cp)* + C2H4*", "times": "3", "rev-vdW-DF2": [-1.66, 0.57, 8.7, 9.7, 10.4], "r²SCAN+rVV10": [-1.84, 0.61, 8.3, 9.4, 10.2], "optB88-vdW": [-1.64, 0.45, 10.0, 10.8, 11.3], "RPBE": [-1.43, 0.55, 8.9, 9.9, 10.6], "bonds_at_the_saddle": "Rh–C 2.96 Å", "log10_prefactor": 14.7}, {"step": "Rh(C2H4)(Cp)* → Rh(Cp)* + C2H4*", "times": "3", "rev-vdW-DF2": [-0.68, 0.54, 8.4, 9.4, 10.1], "r²SCAN+rVV10": [-0.73, 0.58, 8.0, 9.1, 9.9], "optB88-vdW": [-0.72, 0.47, 9.3, 10.1, 10.7], "RPBE": [-1.12, 0.38, 10.2, 10.9, 11.4], "bonds_at_the_saddle": "Rh–C 2.85 Å", "log10_prefactor": 14.2}, {"step": "Rh(Cp)* → Rh(cyclo[CCHCHCHCH])* + H*", "times": "3", "rev-vdW-DF2": [0.37, 1.66, -4.0, -1.1, 0.9], "r²SCAN+rVV10": [0.38, 1.82, -5.6, -2.5, -0.3], "optB88-vdW": [0.35, 1.7, -4.4, -1.5, 0.6], "RPBE": [0.83, 2.05, -8.1, -4.5, -2.0], "bonds_at_the_saddle": "C–H 1.75 Å", "log10_prefactor": 13.5}, {"step": "Rh(cyclo[CCHCHCHCH])* → Rh* + cyclo[CCHCHCHCH]*", "times": "3", "rev-vdW-DF2": [1.17, 1.65, -3.7, -0.7, 1.4], "r²SCAN+rVV10": [1.27, 1.78, -5.1, -1.9, 0.4], "optB88-vdW": [1.08, 1.58, -3.0, -0.2, 1.9], "RPBE": [1.17, 1.59, -3.1, -0.2, 1.8], "bonds_at_the_saddle": "Rh–C 2.51 Å", "log10_prefactor": 13.8}, {"step": "cyclo[CCHCHCHCH]* + H* → (Cp)*", "times": "3/2", "rev-vdW-DF2": [-0.29, 0.89, 4.0, 5.6, 6.7], "r²SCAN+rVV10": [-0.2, 1.11, 1.7, 3.7, 5.1], "optB88-vdW": [-0.28, 0.99, 3.0, 4.8, 6.0], "RPBE": [-0.39, 1.0, 2.9, 4.7, 5.9], "bonds_at_the_saddle": "C–H 1.78 Å", "log10_prefactor": 13.5}, {"step": "(Cp)* + H* → CpH*", "times": "3/2", "rev-vdW-DF2": [-0.48, 0.59, 6.4, 7.4, 8.1], "r²SCAN+rVV10": [-0.51, 0.64, 6.0, 7.0, 7.8], "optB88-vdW": [-0.42, 0.74, 4.9, 6.1, 7.0], "RPBE": [-0.36, 0.81, 4.1, 5.5, 6.4], "bonds_at_the_saddle": "C–H 1.64 Å", "log10_prefactor": 12.6}, {"step": "CpH* → CpH(g)", "times": "3/2", "rev-vdW-DF2": [1.77, 1.77, 0.4, 3.5, 5.7], "r²SCAN+rVV10": [2.01, 2.01, -2.1, 1.4, 3.9], "optB88-vdW": [1.75, 1.75, 0.6, 3.7, 5.8], "RPBE": [0.64, 0.64, 12.4, 13.1, 13.1], "log10_prefactor": 19.1}, {"step": "C2H4* → C2H4(g)", "times": "6", "rev-vdW-DF2": [1.03, 1.03, 6.6, 8.4, 9.7], "r²SCAN+rVV10": [1.18, 1.18, 5.0, 7.1, 8.5], "optB88-vdW": [1.08, 1.08, 6.2, 8.1, 9.3], "RPBE": [0.53, 0.53, 12.0, 12.9, 13.1], "log10_prefactor": 17.5}, {"step": "Rh* → Rh(s)", "times": "3", "reaction_energy_eV": {"rev-vdW-DF2": -0.7, "r²SCAN+rVV10": -0.77, "optB88-vdW": -0.65, "RPBE": -0.54}}, {"step": "3/4 Rh(s) + Si* → 1/4 Rh3Si4(s)", "times": "4", "reaction_energy_eV": {"rev-vdW-DF2": -0.84, "r²SCAN+rVV10": -1.01, "optB88-vdW": -0.78, "RPBE": -0.84}}, {"step": "Rh3Si4(s) → 3 RhSi(s) + Si*", "reaction_energy_eV": {"rev-vdW-DF2": -0.31, "r²SCAN+rVV10": -0.2, "optB88-vdW": -0.33, "RPBE": -0.3}}]}, {"dose": "SiH3Cl", "sum": "3 RhSi(s) + 3/2 cyclo[CCHCHCHCH]* + 8 SiH3Cl(g) → Rh3Si4(s) + 3/2 CpH(g) + 4 SiCl2(g) + 21/2 H2(g) + 3 Si*", "steps": [{"step": "SiH3Cl(g) → SiH3Cl*", "times": "8", "rev-vdW-DF2": [-0.61, 0.0, 5.0, 5.0, 4.9], "r²SCAN+rVV10": [-0.69, 0.0, 5.0, 5.0, 4.9], "optB88-vdW": [-0.55, 0.0, 5.0, 5.0, 4.9], "RPBE": [0.08, 0.08, 0.8, 1.1, 1.4]}, {"step": "SiH3Cl* → SiH2Cl* + H*", "times": "8", "rev-vdW-DF2": [-1.09, 0.18, 10.7, 11.1, 11.3], "r²SCAN+rVV10": [-1.2, 0.2, 10.5, 10.9, 11.1], "optB88-vdW": [-1.06, 0.13, 11.2, 11.5, 11.6], "RPBE": [-0.97, 0.17, 10.8, 11.1, 11.4], "bonds_at_the_saddle": "Si–H 1.59 Å", "log10_prefactor": 12.6}, {"step": "SiH2Cl* → SiHCl* + H*", "times": "8", "rev-vdW-DF2": [-0.07, 0.4, 9.8, 10.4, 10.9], "r²SCAN+rVV10": [-0.1, 0.44, 9.3, 10.0, 10.6], "optB88-vdW": [-0.13, 0.41, 9.6, 10.3, 10.8], "RPBE": [-0.14, 0.37, 10.1, 10.7, 11.2], "bonds_at_the_saddle": "Si–H 2.38 Å", "log10_prefactor": 13.9}, {"step": "SiHCl* → SiCl* + H*", "times": "8", "rev-vdW-DF2": [0.07, 8.4, 9.2, 9.8], "r²SCAN+rVV10": [0.09, 0.53, 8.0, 8.9, 9.5], "optB88-vdW": [0.06, 0.57, 7.6, 8.6, 9.3], "RPBE": [-0.14, 0.35, 9.9, 10.5, 10.9], "bonds_at_the_saddle": "Si–H 1.99 Å", "log10_prefactor": 13.5}, {"step": "cyclo[CCHCHCHCH]* + H* → (Cp)*", "times": "3/2", "values": "as above"}, {"step": "(Cp)* + H* → CpH*", "times": "3/2", "values": "as above"}, {"step": "CpH* → CpH(g)", "times": "3/2", "values": "as above"}, {"step": "SiCl* → Cl* + Si*", "times": "4", "rev-vdW-DF2": [-0.34, 0.39, 8.2, 8.9, 9.4], "r²SCAN+rVV10": [-0.35, 0.46, 7.4, 8.3, 8.9], "optB88-vdW": [-0.38, 0.4, 8.0, 8.7, 9.3], "RPBE": [-0.28, 7.1, 8.0, 8.6], "bonds_at_the_saddle": "Si–Cl 2.31 Å", "log10_prefactor": 12.3}, {"step": "SiCl* + Cl* → SiCl2*", "times": "4", "rev-vdW-DF2": [0.04, 0.33, 9.0, 9.6, 10.0], "r²SCAN+rVV10": [0.01, 0.33, 9.0, 9.6, 10.0], "optB88-vdW": [0.05, 0.35, 8.8, 9.4, 9.9], "RPBE": [0.3, 0.52, 6.9, 7.9, 8.6], "bonds_at_the_saddle": "Si–Cl 3.46 Å", "log10_prefactor": 12.5}, {"step": "SiCl2* → SiCl2(g)", "times": "4", "rev-vdW-DF2": [2.71, 2.71, -10.9, -6.1, -2.8], "r²SCAN+rVV10": [3.11, 3.11, -15.2, -9.6, -5.7], "optB88-vdW": [2.66, 2.66, -10.4, -5.7, -2.4], "RPBE": [1.89, 1.89, -2.3, 1.0, 3.3], "log10_prefactor": 17.7}, {"step": "3 RhSi(s) + Si* → Rh3Si4(s)", "reaction_energy_eV": {"rev-vdW-DF2": 0.31, "r²SCAN+rVV10": 0.2, "optB88-vdW": 0.33, "RPBE": 0.3}}, {"step": "2 H* → H2*", "times": "21/2", "note": "Its top is the highest of several saddles.", "rev-vdW-DF2": [0.52, 0.73, 6.4, 7.7, 8.5], "r²SCAN+rVV10": [0.69, 0.84, 5.3, 6.7, 7.7], "optB88-vdW": [0.55, 0.88, 4.9, 6.4, 7.5], "RPBE": [0.46, 0.84, 5.3, 6.7, 7.7], "bonds_at_the_saddle": "H–H 1.30 Å", "log10_prefactor": 14.1}, {"step": "H2* → H2(g)", "times": "21/2", "rev-vdW-DF2": [0.05, 0.05, 11.7, 11.7, 11.6], "r²SCAN+rVV10": [0.05, 0.05, 11.7, 11.7, 11.6], "optB88-vdW": [0.07, 0.07, 11.6, 11.5, 11.5], "RPBE": [-0.01, 0.0, 12.4, 12.3, 12.1], "log10_prefactor": 12.2}]}]}, "competing_reactions": {"fastest_steps_of_each_reactant_and_ligand": {"Rh(C2H4)2(Cp)*": [{"step": "Rh(C2H4)2(Cp)* → Rh(C2H4)2Cp(g)", "rev-vdW-DF2": [0.96, 0.96, 8.6, 10.2, 11.3], "r²SCAN+rVV10": [1.12, 1.12, 6.9, 8.8, 10.1], "optB88-vdW": [1.07, 1.07, 7.4, 9.2, 10.4], "RPBE": [-0.36, 0.0, 13.0, 13.1, 13.1], "log10_prefactor": 18.7}, {"step": "Rh(C2H4)2(Cp)* → Rh(C2H4)(Cp)* + C2H4*", "values": "as above"}, {"step": "Rh(C2H4)2(Cp)* → Rh(cyclo[CCHCHCHCH])(C2H4)2* + H*", "rev-vdW-DF2": [-1.05, 0.64, 7.6, 8.5, 9.1], "r²SCAN+rVV10": [-1.13, 0.63, 7.8, 8.7, 9.3], "optB88-vdW": [-0.95, 0.71, 6.9, 7.9, 8.7], "RPBE": [-0.25, 0.65, 7.5, 8.4, 9.1], "bonds_at_the_saddle": "C–H 1.51 Å", "log10_prefactor": 14.2}], "SiH3Cl*": [{"step": "SiH3Cl* → SiH3* + Cl*", "rev-vdW-DF2": [-1.13, 0.0, 12.2, 12.2, 12.2], "r²SCAN+rVV10": [-1.23, 0.01, 12.1, 12.1, 12.1], "optB88-vdW": [-1.12, 0.01, 12.1, 12.1, 12.1], "RPBE": [-1.08, 0.04, 11.8, 11.9, 11.9], "bonds_at_the_saddle": "Si–Cl 2.14 Å", "log10_prefactor": 12.2}, {"step": "SiH3Cl* → SiH2Cl* + H*", "values": "as above"}, {"step": "SiH3Cl* → SiH3Cl(g)", "rev-vdW-DF2": [0.61, 0.61, 9.8, 10.8, 11.5], "r²SCAN+rVV10": [0.69, 0.69, 8.9, 10.1, 10.9], "optB88-vdW": [0.55, 0.55, 10.4, 11.3, 11.9], "RPBE": [-0.08, 0.0, 13.0, 13.1, 13.1], "log10_prefactor": 16.2}], "C2H4*": [{"step": "C2H4* → C2H4(g)", "values": "as above"}, {"step": "C2H4* → CH2CH* + H*", "rev-vdW-DF2": [0.37, 0.89, 4.9, 6.3, 7.3], "r²SCAN+rVV10": [0.35, 0.9, 4.8, 6.2, 7.2], "optB88-vdW": [0.33, 1.02, 3.5, 5.1, 6.3], "RPBE": [0.31, 1.12, 2.4, 4.2, 5.5], "bonds_at_the_saddle": "C–H 1.69 Å", "log10_prefactor": 14.1}, {"step": "C2H4* → 2 CH2*", "rev-vdW-DF2": [0.51, 1.67, -4.1, -1.1, 1.1], "r²SCAN+rVV10": [0.45, 1.79, -5.4, -2.1, 0.2], "optB88-vdW": [0.58, 1.76, -5.1, -1.9, 0.4], "RPBE": [0.75, 1.93, -6.9, -3.4, -0.9], "bonds_at_the_saddle": "C–C 2.08 Å", "log10_prefactor": 13.6}], "(Cp)*": [{"step": "(Cp)* → cyclo[CCHCHCHCH]* + H*", "rev-vdW-DF2": [0.29, 1.19, 1.5, 3.4, 4.8], "r²SCAN+rVV10": [0.2, 1.31, 0.2, 2.4, 3.9], "optB88-vdW": [0.28, 1.27, 0.6, 2.8, 4.3], "RPBE": [0.39, 1.39, -0.6, 1.7, 3.4], "bonds_at_the_saddle": "C–H 1.78 Å", "log10_prefactor": 13.9}, {"step": "(Cp)* → CHCHCHCHCH*", "rev-vdW-DF2": [0.46, 1.84, -6.0, -2.7, -0.4], "r²SCAN+rVV10": [0.33, 1.9, -6.7, -3.3, -0.9], "optB88-vdW": [0.52, 1.81, -5.7, -2.5, -0.2], "RPBE": [0.79, 1.83, -5.9, -2.6, -0.4], "bonds_at_the_saddle": "C–C 2.73 Å", "log10_prefactor": 13.4}]}, "the_precursor_alone": {"about": "One dose and purge of the precursor on the clean face at 400 °C, in rev-vdW-DF2's simulation.", "gases_given_off_less_taken_up_per_nm2": {"C2H4(g)": 7.7, "Rh(C2H4)2Cp(g)": -3.9, "CpH(g)": 1.1, "H2(g)": 0.84, "C2H2(g)": 0.12}, "left_on_each_nm2": {"cyclo[CCHCHCHCH]*": 2.1, "Rh(cyclo[CCHCHCHCH])*": 0.58, "CHCHCH*": 0.11}, "one_of_its_routes": "Rh(C2H4)2Cp(g) → Rh(cyclo[CCHCHCHCH])* + 2 C2H4(g) + 1/2 H2(g)", "steps": [{"step": "Rh(C2H4)2Cp(g) → Rh(C2H4)2(Cp)*", "values": "as above"}, {"step": "Rh(C2H4)2(Cp)* → Rh(C2H4)(Cp)* + C2H4*", "values": "as above"}, {"step": "Rh(C2H4)(Cp)* → Rh(Cp)* + C2H4*", "values": "as above"}, {"step": "Rh(Cp)* → Rh(cyclo[CCHCHCHCH])* + H*", "values": "as above"}, {"step": "C2H4* → C2H4(g)", "times": "2", "values": "as above"}, {"step": "2 H* → H2*", "times": "1/2", "values": "as above"}, {"step": "H2* → H2(g)", "times": "1/2", "values": "as above"}]}, "by_thermodynamics": {"about": "Each reactant's most favourable overall reaction by itself or with the film, whatever its rate, among the calculated solids and this network's gases, by rev-vdW-DF2's free energy at 300 °C.", "Rh(C2H4)2Cp": {"reaction": "3/2 RhSi(s) + Rh(C2H4)2Cp(g) → 1/2 Rh5Si3(s) + 23/4 C(s) + 13/4 CH4(g)", "electronic energy, and free energy at 200, 300 and 400 °C with each gas at 1 bar, in eV": {"rev-vdW-DF2": [-5.26, -6.59, -6.85, -7.08], "r²SCAN+rVV10": [-5.41, -6.74, -7.0, -7.24], "optB88-vdW": [-5.3, -6.63, -6.89, -7.13], "RPBE": [-4.54, -5.87, -6.13, -6.37]}, "agreement": "The functionals agree on the sign at 300 °C, where they differ by up to 0.87 eV, or 13% of its mean size."}, "SiH3Cl": {"reaction": "9/4 RhSi(s) + SiH3Cl(g) → 3/4 Rh3Si4(s) + 1/4 SiCl4(g) + 3/2 H2(g)", "electronic energy, and free energy at 200, 300 and 400 °C with each gas at 1 bar, in eV": {"rev-vdW-DF2": [-0.23, -0.56, -0.61, -0.68], "r²SCAN+rVV10": [-0.24, -0.56, -0.62, -0.68], "optB88-vdW": [-0.14, -0.47, -0.52, -0.59], "RPBE": [-0.05, -0.38, -0.44, -0.5]}, "agreement": "The functionals agree on the sign at 300 °C, where they differ by up to 0.18 eV, or 33% of its mean size."}}, "decomposition_in_the_gas": {"method": "Single points in Gaussian bases in our DFT code, on PBE0-D3(BJ) structures, for the single steps that a search with the learned potential OrbMol-v2 found likeliest. Saddles have transition-state theory's rates, and bonds that break without one a ceiling, from rejoining at every collision. The rates are for 10 Pa of the vapour in 100 Pa of N2, and are forward ones alone, so less is lost where the products rejoin. Surfaces, chains and routes of several steps aren't counted, and can be far faster. Against 5 measured rates of silanes' and aluminium alkyls' eliminations at high pressure, the rates were off by a mean factor of 18.1 in ωB97M-V, 19.8 in PBE0-D3(BJ) and 86.0 in r²SCAN-D4. As free-energy barriers, in ωB97M-V, 8 differences between them of over 0.2 eV (0.68 on average) were 29% off, and 100% had the right sign. So ωB97M-V missed our pass mark (tenfold, with differences under 50% off and 85% right in sign). No transition metal's rate was checked, nor the slowing at low pressure. These rates aren't in the simulation.", "Rh(C2H4)2Cp": {"fastest_at_400_°C": "Rh(C2H4)2Cp → Rh(C2H4)Cp + C2H4", "log10 of a ceiling on the calculated channels' forward rate per second at 200, 300 and 400 °C": {"ωB97M-V": [0.8, 3.8, 5.6], "PBE0-D3(BJ)": [-0.7, 2.6, 4.8], "r²SCAN-D4": [-1.7, 1.7, 4.1], "ωB97M(2)": [-1.8, 1.7, 4.1], "CCSD(T)": [-0.9, 2.4, 4.7]}}, "SiH3Cl": {"fastest_at_400_°C": "SiH3Cl → SiHCl + H2", "log10 of the calculated channels' forward rate per second at 200, 300 and 400 °C": {"ωB97M-V": [-16.1, -11.2, -7.7], "PBE0-D3(BJ)": [-14.9, -10.2, -6.9], "r²SCAN-D4": [-14.4, -9.8, -6.6], "ωB97M(2)": [-17.2, -12.1, -8.5], "CCSD(T)": [-16.5, -11.5, -8.0]}}}}, "simulated_growth": {"about": "Simulated every 25 °C. Growth is the metal's atoms a nm² in the last cycle, and counts from 0.15. It's unlimited, as in chemical vapour deposition, if it's over 30 or if a dose of the precursor by itself still deposits over a quarter as much after 200 to 1,900 s of it, on the shared steps, which lack any traps or routes that this cycle's add. That deposit may then still be changing, by tenfold or more. What one reactant deposits otherwise is named at about that share, and etching is a net loss of the metal. Such rates assume an endless supply of gas. Self-limited growth needn't be saturated, since the cycle may clear the residues that stop a reactant by itself. A window is where growth is self-limited, the metal's share of the deposit is within 9 at.% of the film's, the precursor doesn't go on depositing with its residues, and no foreign solid is named. One is named only if it's favoured at the end of every dose (in unlimited growth, of the precursor's), among the elements and the incomplete set of compounds, nearly all binary, that were calculated. The face also has to hold over one atom a nm² of each of its foreign elements, even if only in whole ligands, so a solid may be favoured within a window too. Of several, the one that gains most for each of its atoms is named, though another may be more stable. All four functionals put every checked deposition from a halide, a carbonyl or RuO4 too far uphill, by about half of its enthalpy's mean size, so a lack of growth, or etching, may be false even where they agree.", "doubt": "At 475 to 650 °C in rev-vdW-DF2; 600 to 650 °C in r²SCAN+rVV10; 400 to 650 °C in optB88-vdW the deposit's ratio of Si to Rh is over an eighth off 1, so some or all of it is another silicide or the metal, though it counts as RhSi. The precursor's carbon has no sink in the model's main runs, so any that stays shuts the face, and limits the growth by assumption. A lack of deposition by the precursor alone, or a window's upper end, is therefore no sign that it's stable. In the other limit, if its carbon can also become graphite with no barrier, which may be too easy, the precursor alone first goes on depositing at 600 °C in rev-vdW-DF2. Only bare C atoms and chains become graphite, so any other fragments can jam the face, and delay that by over 100 K. ", "rev-vdW-DF2": {"°C": [100, 150, 200, 250, 300, 350, 400], "Rh in a cycle": [0, 0, 0, 0.13, 1.5, 3.1, 3.8], "Si in a cycle": [0, 0, 0, 0.18, 2.0, 4.1, 5.0], "Rh from the precursor alone, with no sink for its carbon": [0, 0, 0, 0.027, 0.0061, 0, 0], "Rh from the precursor alone, if its residues can form solids, and its carbon graphite, with no barrier": [0, 0, 0, 0.027, 0.0061, 0, 0], "C left in broken ligands by its first dose": [1.3, 1.0, 0.86, 0.94, 4.7, 12, 14], "at_250_°C_where_the_cycles_give_no_growth": {"left_on_each_nm2": {"Si*": 15, "Rh(Cp)*": 1.5, "Rh(cyclo[CCHCHCHCH])*": 0.76, "cyclo[CCHCHCHCH]*": 0.15}, "most_limiting_step": "Rh(Cp)* → Rh(cyclo[CCHCHCHCH])* + H*, in the dose and purge of SiH3Cl. Its barrier on the bare face is 1.66 eV. Made ten times faster both ways, it raises the growth a few cycles later from 0.13 to 0.31, the most of 20 tried that pile up no residue. Over the last 20 of 200 more cycles the mean growth is 0.31 with that haste, and 0.13 without."}}, "r²SCAN+rVV10": {"°C": [100, 150, 200, 250, 300, 350, 400], "Rh in a cycle": [0, 0, 0, 0, 0.14, 0.85, 2.0], "Si in a cycle": [0, 0, 0, 0.0056, 0.18, 1.1, 2.6], "Rh from the precursor alone, with no sink for its carbon": [0, 0, 0, 0, 0.025, 0.0088, 0], "Rh from the precursor alone, if its residues can form solids, and its carbon graphite, with no barrier": [0, 0, 0, 0, 0.025, 0.0088, 0], "C left in broken ligands by its first dose": [4.0, 3.1, 2.4, 2.1, 2.0, 4.5, 12], "at_300_°C_where_the_cycles_give_no_growth": {"left_on_each_nm2": {"Si*": 15, "Rh(Cp)*": 1.7, "Rh(cyclo[CCHCHCHCH])*": 0.42, "cyclo[CCHCHCHCH]*": 0.41}, "most_limiting_step": "Rh(Cp)* → Rh(cyclo[CCHCHCHCH])* + H*, in the dose and purge of SiH3Cl. Its barrier on the bare face is 1.82 eV. Made ten times faster both ways, it raises the growth a few cycles later from 0.14 to 0.34, the most of 20 tried that pile up no residue. Over the last 20 of 200 more cycles the mean growth is 0.33 with that haste, and 0.14 without."}}, "optB88-vdW": {"°C": [100, 150, 200, 250, 300, 350, 400], "Rh in a cycle": [0, 0, 0, 0.087, 1.2, 3.0, 5.0], "Si in a cycle": [0, 0, 0, 0.12, 1.6, 3.9, 6.7], "Rh from the precursor alone, with no sink for its carbon": [0, 0, 0, 0.027, 0.022, 0.008, 0], "Rh from the precursor alone, if its residues can form solids, and its carbon graphite, with no barrier": [0, 0, 0, 0.027, 0.022, 0.008, 0], "C left in broken ligands by its first dose": [0, 0.0075, 0.014, 0.16, 2.4, 11, 17], "at_250_°C_where_the_cycles_give_no_growth": {"left_on_each_nm2": {"Si*": 15, "Rh(Cp)*": 2.3, "Rh(cyclo[CCHCHCHCH])*": 0.11, "cyclo[CCHCHCHCH]*": 0.084}, "most_limiting_step": "Rh(Cp)* → Rh(cyclo[CCHCHCHCH])* + H*, in the dose and purge of SiH3Cl. Its barrier on the bare face is 1.70 eV. Made ten times faster both ways, it raises the growth a few cycles later from 0.087 to 0.49, the most of 17 tried that pile up no residue. Over the last 20 of 200 more cycles the mean growth is 0.49 with that haste, and 0.087 without."}}, "RPBE": {"°C": [100, 150, 200, 250, 300, 350, 400], "Rh in a cycle": [0, 0, 0, 0, 0, 0, 0], "Si in a cycle": [0, 0.0095, 0, 0, 0, 0, 0], "Rh from the precursor alone, with no sink for its carbon": [0, 0, 0, 0, 0, 0, 0], "Rh from the precursor alone, if its residues can form solids, and its carbon graphite, with no barrier": [0, 0, 0, 0, 0, 0, 0], "still_changing_in_the_last_cycle": "175 °C", "C left in broken ligands by its first dose": [0, 0, 0, 0, 0, 0, 0], "at_400_°C_where_the_cycles_give_no_growth": {"left_on_each_nm2": {"Si*": 15}, "most_limiting_step": "Rh(C2H4)2(Cp)* → Rh(C2H4)(Cp)* + C2H4*, in the dose and purge of Rh(C2H4)2Cp. Its barrier on the bare face is 0.55 eV. Made ten times faster both ways, it raises the growth a few cycles later from 3.4e-06 to 2.8e-05, the most of 24 tried that pile up no residue. Over the last 20 of 200 more cycles the mean growth is 3.2e-05 with that haste, and 3.4e-06 without."}}, "rev-vdW-DF2, if every adsorbate crowds every other": {"50 to 650 °C": "no growth of RhSi"}, "rev-vdW-DF2, if a metal atom can join or leave the film with one halogen, as at a kink": {"50 to 100 °C": "no growth of RhSi", "125 to 250 °C": "no growth of RhSi, with solid SiC favoured", "275 to 300 °C": "self-limited growth, with solid SiC favoured", "325 to 450 °C": "self-limited growth, with solid C favoured", "475 to 600 °C": "self-limited growth", "625 to 650 °C": "self-limited growth; a dose converts or removes nearly all of the main solid within reach, so the amounts may depend on that assumed depth"}}, "one_simulated_cycle": {"about": "Cycle 100 of rev-vdW-DF2's simulation at 350 °C, on each nm². Only the largest amounts are given.", "doses": [{"dose": "Rh(C2H4)2Cp", "gases_given_off_less_taken_up": {"C2H4(g)": 6.1, "Rh(C2H4)2Cp(g)": -3.1, "CpH(g)": 1.0, "H2(g)": 0.52, "C2H2(g)": 0.01}, "left_after_its_purge": {"Si*": 13, "cyclo[CCHCHCHCH]*": 2.3, "CHCHCH*": 0.12}, "change_in_solids": {"RhSi(s)": 4.5, "Rh3Si4(s)": -0.48}}, {"dose": "SiH3Cl", "gases_given_off_less_taken_up": {"H2(g)": 10, "SiH3Cl(g)": -8.2, "SiCl2(g)": 4.1, "CpH(g)": 2.0}, "left_after_its_purge": {"Si*": 15, "cyclo[CCHCHCHCH]*": 0.23, "CHCHCH*": 0.12}, "change_in_solids": {"RhSi(s)": -4.5, "Rh3Si4(s)": 1.5}}]}, "simulated_window_up_to_400_°C": {"rev-vdW-DF2": "none", "r²SCAN+rVV10": "none", "optB88-vdW": "400 °C", "RPBE": "none", "agreement": "The functionals disagree on whether there is one.", "rev-vdW-DF2, if every adsorbate crowds every other": "none", "rev-vdW-DF2, if a metal atom can join or leave the film with one halogen, as at a kink": "none", "what the precursor's own deposition leaves of each window if its carbon can also become graphite with no barrier": {"optB88-vdW": "400 °C"}, "self-limited growth, without the window's other conditions": {"rev-vdW-DF2": "275 to 400 °C", "r²SCAN+rVV10": "325 to 400 °C", "optB88-vdW": "275 to 400 °C", "RPBE": "none"}}}